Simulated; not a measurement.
{"formula": "PaOSeCl", "space_group": "R3m", "property": "refractive index and optical absorption", "method": {"name": "r²SCAN with spin–orbit coupling, by independent particles, with the shift that would give HSE06's gap without the coupling, and without excitons, local fields or phonons", "program": "dft", "known_error": "In our tests it missed 15 measured gaps of compounds of Tl, Pb or Bi by 0.4 eV on average, mostly too low, and eight refractive indices were 4% too high."}, "notes": ["Each transition is smeared by 0.1 eV, which limits how well an onset is placed.", "Local fields would lower the index and the absorption most for light polarised perpendicular to its layers. In our tests on four layered semiconductors, that index less the one within the layers was 0.2 to 0.6 too high, so a large birefringence may be half the real one, and a small one many times too small or of the wrong sign. r²SCAN misplaces the f levels of Pa, so the transitions from or to them are unreliable.", "The remaining notes are on the crystal's structure and ground state.", "Few compounds of Pa have been made, so a missing competing phase is likelier than usual.", "Where empty 5f levels set the gap, that in r²SCAN+rVV10 can be far narrower than a hybrid functional's, and we haven't tested it against measurement.", "With spin–orbit coupling a gap in r²SCAN+rVV10 is usually too narrow, so it needn't be nearer the real one than the gap without."], "caution": "Some of these results are doubtful; see the notes after them.", "values": {"refractive_index_at_long_wavelengths": 2.63, "electronic_permittivity": 6.91, "refractive_index_at_589_nm": 3.26, "refractive_index_at_589_nm_by_polarisation": {"across c": 3.46, "along c": 2.8}, "birefringence_at_long_wavelengths": 0.268, "birefringence_at_589_nm": 0.657, "abbe_number": null, "onset_of_direct_absorption_at_1_per_μm_eV": 2.1, "onset_above_band_gap_eV": 0.27, "onset_of_direct_absorption_at_10_per_μm_eV": 2.32, "direct_absorption_at_589_nm_per_μm": 1.9, "efficiency_of_an_ideal_solar_cell_0.5_μm_thick_by_direct_absorption_percent": 17.3}, "structure": {"cell": {"a": 3.835, "c": 20.481}, "sites": [["Pa", "3a", 0, 0, 0], ["O", "3a", 0, 0, 0.3242], ["Se", "3a", 0, 0, 0.7564], ["Cl", "3a", 0, 0, 0.5693]], "relaxed_in": "r²SCAN+rVV10", "starting_structure": "a calculated one from the Alexandria database"}, "ground_state": {"method": "r²SCAN+rVV10", "program": "dft", "energy_above_hull_meV_per_atom": 0, "magnetic_order": "none"}, "notes_on_the_results": {"notes": ["Every transition is moved up by 0.77 eV, which without the coupling would make the least direct gap 2.41 eV, as in HSE06. The coupling narrows r²SCAN's least direct gap by 0.31 eV, to 1.33 eV, which the shift makes 2.10 eV. It narrows r²SCAN's band gap by 0.33 eV, and the same change turns the 2.16 eV in HSE06 into 1.83 eV.", "The absorption at 589 nm is rough: near that height above the edge, a sum on this k-mesh without the coupling is up to 30% off the converged absorption. The absorption that is given below without the coupling is the converged one.", "Some polarisation reaches 1 per μm at 2.10 eV, and at 2.22 eV all of them do, a spread of 0.12 eV. By axis, it is first reached at 2.10 eV across c and 2.22 eV along c.", "Up to 9 eV, the mean ε₂, smoothed by 0.1 eV, has peaks of 6.1 at 2.7 eV, 7.6 at 3.6 eV and 4.4 at 6.8 eV.", "Light of 589 nm lies above the direct gap, so the index there is the real part of a complex one, which we haven't tested and which can change fast with the wavelength. The mean index rises by 0.2654 from 656 to 486 nm, for an Abbe number of 8.5, which doesn't count, since the crystal absorbs at or near those wavelengths.", "Sunlight (AM1.5G) offers 18.7 mA/cm² above the band gap of 1.83 eV, of which a film 500 nm thick on a mirror, with no reflection at its front, absorbs 12.4 by direct transitions. With only the radiative loss of a perfect absorber with that gap, a film's efficiency would be 17.3%.", "Without the coupling, by the same functional and shift, absorption would reach 1 per μm at 2.41 eV, which is 0.25 eV above its band gap of 2.16 eV; the index at 589 nm would be 3.09; a film's efficiency would be 12.4%."]}, "run_times": {"this_property": ["r²SCAN single point, 2 runs (4 atoms): 7 s (108 k-points) and 11 s (500 k-points) on 4 vCPUs (Intel Xeon).", "r²SCAN single point with band energies, 2 runs (4 atoms, 108 k-points): 8 s (bands at 29 k-points) and 11 s (bands at 81 k-points) on 4 vCPUs (Intel Xeon).", "HSE06 single point with band energies (4 atoms, 196 k-points, bands at 5 k-points): 29 s on 16 vCPUs (AMD EPYC).", "r²SCAN+SOC single point with band energies (4 atoms, 108 k-points, with a search for the band edges over many further k-points): 9 s on 16 vCPUs (Intel Xeon).", "r²SCAN+SOC single point with independent-particle optics (4 atoms, 196 k-points, 42,336-point k-mesh for the optics, 60 empty bands): 21 min on 32 vCPUs (Intel Xeon).", "r²SCAN single point with independent-particle optics (4 atoms, 196 k-points, 42,336-point k-mesh for the optics, 51 bands): 2.3 min on 16 vCPUs (Intel Xeon).", "r²SCAN single point with independent-particle optics (4 atoms, 242 k-points, 121-point k-mesh for the optics, 51 bands, k·p interpolation between the k-points): 15 s on 4 vCPUs (AMD EPYC).", "Together these used 12 vCPU-hours."]}}